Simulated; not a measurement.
{"formula": "VRuIr6", "space_group": "P4/mmm", "property": "orbital make-up of the electronic states", "method": {"name": "r²SCAN, with Löwdin's projections of the states", "program": "our DFT code", "known_error": "In our tests on 61 crystals, our DFT code and VASP agreed within 0.05 eV on a centre and 1 point on a share nine times in ten, but another choice of orbitals often changes a share by 10 to 60% of itself, and typically moves a centre by 0.1 eV, or by 0.3 for an early metal's d and 0.7 for a metal's p."}, "notes": ["Our DFT code projects the states on free atoms' orbitals, made orthogonal by Löwdin's method, and our own script averages over energy, so counts and shares are approximate.", "A shell's centre is the mean energy of the middle 80% of its filled states, over all its element's atoms, and its marks are the means around their 10% and 90% points. Its count includes its share of the bonds, so a formally empty shell has one too.", "Energies are from the Fermi level, and states are counted down to −12 eV, or −17 for V 3d. A shell may have gaps between its marks, so its centre is a mean and needn't be a level. Weight in a distant band can pull a mark far out, and the centre too.", "Densities of states are of both spins, and are converged to about 5%, except beside narrow peaks and in dips. Those at the Fermi level are averaged over about 0.1 eV, so beside a steep edge they take in its tail.", "The rest of the states lies in shells that aren't named, such as most elements' outer s, or in no orbital, as between the atoms. Most metals' empty p shells aren't projected on, so their neighbours' counts and shares take in part of that weight.", "These states are calculated without spin–orbit coupling, which would split Ir 5d."], "values": {"filled_shells": {"V 3d": {"electrons_per_atom": 3.8, "centre_eV": -2.55, "lower_mark_eV": -6.0, "upper_mark_eV": -0.3}, "Ru 4d": {"electrons_per_atom": 7.2, "centre_eV": -3.34, "lower_mark_eV": -6.6, "upper_mark_eV": -0.5}, "Ir 5d": {"electrons_per_atom": 7.8, "centre_eV": -3.9, "lower_mark_eV": -6.6, "upper_mark_eV": -1.1}}, "states_at_the_fermi_level_per_eV_per_atom": 0.81, "mean_states_per_eV_per_atom_in_ranges_from_the_fermi_level": {"−1.5 to 0 eV": 0.87, "−0.3 to 0 eV": 0.84, "0 to 0.3 eV": 0.88, "0 to 1.5 eV": 1.06}, "shares_at_the_fermi_level_percent": {"Ir 5d": 53, "Ru 4d": 24, "V 3d": 17, "the rest": 6}, "states_at_the_fermi_level_per_eV_per_atom_of_its_element": {"V 3d": 1.11, "Ru 4d": 1.53, "Ir 5d": 0.57}}, "structure": {"cell": {"a": 5.402, "c": 3.82}, "sites": [["V", "1a", 0, 0, 0], ["Ru", "1c", 0.5, 0.5, 0], ["Ir", "2f", 0, 0.5, 0], ["Ir", "4k", 0.2489, 0.2489, 0.5]], "relaxed_in": "r²SCAN", "starting_structure": "a calculated one from the Alexandria database"}, "ground_state": {"method": "r²SCAN", "program": "our DFT code", "energy_above_hull_meV_per_atom": 46, "magnetic_order": "none"}, "notes_on_the_results": {"notes": ["Within 1.5 eV of the Fermi level the density of states, per eV and atom and averaged over about 0.1 eV, is highest (1.51) at +1.45 eV. Within 1.5 eV of the Fermi level it is lowest (0.68) at −0.85 eV."]}, "run_times": {"this_property": ["Our DFT code, r²SCAN single point with density of states (8 atoms, 441 k-points, 2,448-point k-mesh for the density of states): 55 s on 4 vCPUs (AMD EPYC)."]}}